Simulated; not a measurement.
{"formula": "Nd3Ag4Sn4", "space_group": "Immm", "property": "plasma frequency and Fermi velocity", "method": {"name": "r²SCAN", "program": "Our DFT code and BoltzTraP2 26.3.1", "known_error": "In our tests on 28 metals, its plasma frequencies missed the measured ones by 13% in the median and were mostly too high, most of all in the magnets Fe and FeSn, at 1.7 and 2.6 times the measured."}, "notes": ["BoltzTraP2 interpolated the bands from 965 irreducible k-points. The sums over the Fermi surface are at 300 K, without spin–orbit coupling. The plasma frequency is Drude's, unscreened. All electrons are taken to have one mean free path λ, which isn't calculated. Correlations that make electrons heavier are left out.", "The remaining notes are on the crystal's structure and ground state.", "Nd is calculated as trivalent, with its 4f electrons held in the core, so their moment and levels are left out. Its PAW file is pslibrary's, regenerated with an added f projector that was set by agreement with VASP.", "The ground state's values with spin–orbit coupling are our DFT code's without it, plus the changes that VASP finds in r²SCAN, since our DFT code can't add it with our PAW files that hold 4f electrons in the core."], "values": {"plasma_frequency_eV": 2.9, "rms_fermi_velocity_1e5_m_per_s": 6.29, "resistivity_times_mean_free_path_1e-16_ohm_m2": 38.9, "lowest_plasma_frequency_eV": 2.15, "highest_plasma_frequency_eV": 3.59, "resistivity_times_mean_free_path_along_best_axis_1e-16_ohm_m2": 27.4, "resistivity_times_mean_free_path_along_worst_axis_1e-16_ohm_m2": 68.1}, "structure": {"cell": {"a": 4.666, "b": 7.386, "c": 15.527}, "sites": [["Nd", "2a", 0, 0, 0], ["Nd", "4j", 0.5, 0, 0.37], ["Ag", "8l", 0, 0.3058, 0.33], ["Sn", "4h", 0, 0.1939, 0.5], ["Sn", "4i", 0, 0, 0.2155]], "relaxed_in": "r²SCAN", "starting_structure": "a calculated one from the Materials Project"}, "ground_state": {"method": "r²SCAN", "program": "our DFT code", "energy_above_hull_meV_per_atom": 0, "magnetic_order_without_4f_moments": "none"}, "notes_on_the_results": {"notes": ["The plasma frequency is 3.59 eV along a, 2.78 along b and 2.15 along c, with a root mean square of 2.90. On their own k-mesh, these sums have 0.20 states per eV and atom at the Fermi level.", "The resistivity times λ is 27.4 × 10⁻¹⁶ Ω m² along a, 38.6 along b and 68.1 along c, with a harmonic mean of 38.9."]}, "run_times": {"this_property": ["Our DFT code, r²SCAN single point with band energies, 7 runs (11 atoms, 200 k-points): from 11 s (bands at 65 k-points) to 47 s (bands at 965 k-points) on 16 vCPUs (AMD EPYC), summing to 2.8 min.", "BoltzTraP2, band interpolation and Boltzmann transport, 4 runs (11 atoms): from 3 s (4 bands, 65 irreducible k-points) to 6 s (5 bands, 965 irreducible k-points) on 4 vCPUs (AMD EPYC), summing to 17 s.", "Together these used 45 vCPU-minutes."]}}